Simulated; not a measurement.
{"fragment": "SiH2Cl", "formula": "SiH2Cl", "covered_by": "F*, 24 in the cell, or 15.2 a nm²", "face": "MnP-type RhSi(011)", "about": "Part of a network of reactions for the thermal atomic layer deposition of RhSi on itself. The slab was cut from the crystal at rev-vdW-DF2's lattice (a = 5.570, b = 3.107, c = 6.393 Å), and is 7.0 Å thick, with its lowest 50% of atoms held and Si outermost. In rev-vdW-DF2 it had the lowest surface energy of 38 endings of 9 low-index faces that aren't polar, each in its smallest cell, at chemical potentials midway between those of the film's equilibria with its two neighbouring solids. In rev-vdW-DF2's tests of this slab with Cl, CO and an adatom, a finer k-mesh than the energies' moved an energy of adsorption by up to 0.02 eV (1.2%), and more held layers by 0.05 eV (3.8%), where the percentages are of those energies' mean size. The film is taken to be this form of the crystal, though it may grow in another, or be amorphous.", "method": "Plane-wave PAW DFT in our DFT code. rev-vdW-DF2 made the structures and vibrations, from starts that learned potentials proposed, and r²SCAN+rVV10, optB88-vdW and RPBE are single points on those structures. optB88-vdW is close kin to rev-vdW-DF2, so their agreement shows little. RPBE has no dispersion, so it binds large fragments too weakly, to the slab and to each other. A star marks what is adsorbed. Energies are electronic, with no zero-point energy unless they say so. PET-MAD ran with D3 dispersion. The slab is Rh48Si48, with its lowest 48 atoms held, in a cell of 1.58 nm² by 25 Å, with a dipole correction. Its k-mesh is 2×2 shifted for structures and 2×2 shifted for energies, which are extrapolated from a Gaussian smearing of 0.2 eV. Each energy had a search for lower electronic states. rev-vdW-DF2's also tested for a magnet, and the other methods have spin only where it found one. In a bond or a structure the slab's atoms are marked (s) and the layer's (l), and z is from the slab's highest atom under the layer alone. Atoms count as bonded within 1.22 times the sum of their covalent radii plus 0.1 Å, and hollows of different stacking aren't told apart. The layer's copies are spectators, and whatever the equation names is added to them. Every structure has that same count, which stay whole on the slab but are arranged anew, and its energy is taken against the layer alone, as its own search arranged it, which needn't be the lowest way. What is added can squeeze the spectators into the rest of a small cell, which can cost more than on a wide face at this coverage. Only a metal atom that is added, bare or in a complex, may bond to spectators, and not if one of its ligands is their like. Any other bond to one counts as another species, and so as another step. Whether such a layer would form, or last at a process's temperature, isn't tested here.", "the_layer_alone_in_rev-vdW-DF2": {"copies_by_their_bonds": {"F to 1 Si": 16, "F to 1 Rh and 1 Si": 4, "F to 2 Rh and 1 Si": 4}, "copies_under_a_slab_atom": 4, "it_rebuilds_the_face": "It moves atoms of the slab by up to about 1.7 Å."}, "known_errors": ["Against 9 binding energies of H, O and small molecules on Ru, Rh and Ir, derived from measurements, the mean absolute error was 0.33 eV (29% of the mean size) in rev-vdW-DF2, 0.49 (43%) in r²SCAN+rVV10, 0.33 (29%) in optB88-vdW and 0.29 (25%) in RPBE. In rev-vdW-DF2, all of them were too strong. RPBE's error is mostly that of NH₃ and two alkanes, which it binds too weakly or not at all. In rev-vdW-DF2, 7 differences between them of over 0.2 eV (0.61 on average) were 25% off, and 100% had the right sign. So rev-vdW-DF2 missed our pass mark (0.2 eV and 25%, with differences under 50% off and 85% right in sign). Trends between faces are barely tested. No measured case had a halogen, a precursor or a large ligand, or was on Mo or a compound.", "That check is of clean faces. Among spectators only two values were checked, water's binding among O on Ru and CO's barrier to burning among O on Rh (with 0.44 of a layer, against the measured 0.5), and the mean absolute error was 0.18 eV (20% of the mean size) in rev-vdW-DF2, 0.33 (37%) in r²SCAN+rVV10, 0.18 (21%) in optB88-vdW and 0.27 (30%) in RPBE. These are too few for a pass.", "A lower arrangement may exist. A fragment that is no step's reactant has seldom had such a start.", "Of 161 random states and tops on covered faces, a search twice as long from another seed found one lower by over 0.1 eV for 29 (18%), by 1.12 eV at most, and only a higher one for 25. It found one for 1 of the 2 that had none.", "In 14 random cases with no spin in the narrower cells, VASP's r²SCAN+rVV10 gave the saddles' heights over their two ends within 0.008 eV of this program's on average (1.0% of their mean size), and 0.04 eV at worst."], "search": "The learned potential PET-MAD relaxed 120 starts, and then 96 changes to the lowest. Some were set aside, as one of the slab's atoms left its site (66 starts); a spectator rose out of contact with the slab (24 starts); it bonded to a spectator (4 starts); two spectators came within bonding distance (2 starts); it broke up (1 start). Another learned potential relaxed the lowest again. DFT relaxed 3 of the proposed structures.", "outcome": "No minimum was found in which it and the layer both stay whole, with no bond between them that would count as another species. In rev-vdW-DF2 the lowest of the starts that broke gave SiHCl* + H*, and didn't leave the layer and the slab as they were.", "run_times": ["a search for a fragment's layers with the learned potential PET-MAD (128 atoms): 7,575 s on 16 vCPUs (AMD EPYC).", "anneals by molecular dynamics, and relaxations with a learned potential, and not DFT (120 atoms): 134 s on one shared H100.", "relaxations with a learned potential, and not DFT, 2 runs (120 to 124 atoms): 3 to 4 s each on one shared H100.", "rev-vdW-DF2 relaxation of a slab in our DFT code, 7 runs (120 to 124 atoms): 156 to 1,487 s each on 16 vCPUs (AMD EPYC, Intel Xeon).", "rev-vdW-DF2 single point on a slab in our DFT code, with a search for lower electronic states, 3 runs (120 atoms): 45 to 429 s each on 16 vCPUs (AMD EPYC, Intel Xeon).", "a search for a fragment's poses with the learned potential PET-MAD (100 atoms): 187 s on 16 vCPUs (AMD EPYC).", "a search for a fragment's poses among spectators with the learned potential PET-MAD (124 atoms): 2,412 s on 16 vCPUs (AMD EPYC).", "r²SCAN+rVV10 single point on a slab in our DFT code, with a search for lower electronic states (120 atoms): 250 s on 16 vCPUs (Intel Xeon).", "optB88-vdW single point on a slab in our DFT code, with a search for lower electronic states (120 atoms): 140 s on 16 vCPUs (Intel Xeon).", "RPBE single point on a slab in our DFT code, with a search for lower electronic states (120 atoms): 95 s on 16 vCPUs (Intel Xeon)."]}